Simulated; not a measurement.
{"formula": "Ti2CS", "space_group": "P6_3/mmc", "property": "sound speeds, the Debye temperature, and rough estimates of the thermal conductivity", "method": {"name": "Christoffel's equation for sound, starting from the crystal as relaxed in revPBE+D3", "program": "dft", "run_in": "revPBE+D3", "by_quantity": ["Debye temperature, longitudinal speed of sound, transverse speed of sound: revPBE+D3, from the elastic constants"], "in_general": "The elastic constants, from strained cells in the ground state's own method, give the speeds and the Debye temperature. Cahill's model gives the conductivity of a glass, and Slack's formula a rough one for the crystal, with no scattering calculated and the anharmonicity guessed from Poisson's ratio. In our test on 51 measured crystals, with r²SCAN's elastic constants, Slack's was typically off by a factor of 2.6, either way. The ground state's own program gives the stresses. Our own scripts fit the elastic constants to them, and apply the published formulas."}, "structure": {"cell": {"a": 3.141, "c": 11.07}, "sites": [["Ti", "4f", "1/3", "2/3", 0.6002], ["C", "2a", 0, 0, 0], ["S", "2c", "1/3", "2/3", 0.25]], "relaxed_in": "revPBE+D3", "starting_structure": "a measured one from the Crystallography Open Database"}, "values": {"longitudinal_sound_speed_of_a_polycrystal_in_km/s": 9.12, "shear_sound_speed_of_a_polycrystal_in_km/s": 5.61, "Debye_mean_of_the_sound_speeds_in_km/s": 6.17, "highest_sound_speed_in_any_direction_in_km/s": 9.57, "lowest_sound_speed_in_any_direction_in_km/s": 5.15, "acoustic_impedance_of_a_polycrystal_in_MRayl": 44.8, "Debye_temperature_from_the_elastic_constants_in_K": 806, "least_lattice_thermal_conductivity_at_300_K_by_Cahill's_model_in_W/(m_K)": 1.52, "lattice_thermal_conductivity_at_300_K_by_Slack's_formula_in_W/(m_K)": null}, "notes_on_the_results": {"notes": ["Sound, from the elastic constants by the DFT code's revPBE+D3: in a polycrystal 9.12 km/s lengthwise and 5.61 in shear, from a bulk modulus of 202 GPa, a shear modulus of 155 GPa and a density of 4.91 g/cm³. Its acoustic impedance is 44.8 MRayl.", "The three waves' speeds in km/s are 8.65, 6.36 and 5.17 along a; 8.96, 6.36 and 6.36 along c. Over all directions they range from 5.15 to 9.57.", "Debye temperature: 806 K, from a mean speed of 6.17 km/s, which is over the single crystal's directions and weights the slowest waves most.", "Cahill's model gives 1.52 W/(m K) at 300 K for the conductivity that its lattice would have as a glass, which is roughly the least that it could have.", "In revPBE+D3 it is a metal, whose electrons carry and scatter heat, so Slack's estimate is left out."]}, "run_times": {"this_calculation": ["revPBE+D3 relaxation in a fixed cell for the elastic constants, 4 runs (8 atoms, 2,904 k-points): from 7 s (3 steps) to 29 s (4 steps) on 16 vCPUs, summing to 72 s."]}}